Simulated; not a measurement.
{"formula": "Gd(SeO3)Cl", "space_group": "Pnma", "property": "altermagnetism and spin splitting", "method": {"name": "r²SCAN", "program": "dft", "known_error": "Its classing of a given order agreed with a second analysis for all 137 antiferromagnets in our tests, and r²SCAN overstated the largest splitting by 40% in the one metal that we set against photoemission (Yang et al., arXiv:2405.12575)."}, "notes": ["These values belong to the calculated collinear order, which may well not be the real one, and another order would have others.", "A mean splitting is over a k-mesh with points where symmetry allows no splitting, which in our tests made it typically 5% too low, and can hide most of a small one.", "The remaining notes are on the crystal's structure and ground state.", "The gap in r²SCAN is typically 20 to 30% too narrow, by our tests.", "r²SCAN can choose the wrong magnetic order, or give one to a crystal that really has none."], "caution": "Some of these results are doubtful; see the notes after them.", "structure": {"cell": {"a": 7.345, "b": 7.043, "c": 8.9}, "sites": [["Gd", "4c", 0.1072, 0.25, 0.0389], ["Se", "4c", 0.2122, 0.25, 0.6318], ["Cl", "4c", 0.4416, 0.25, 0.1828], ["O", "4c", 0.2514, 0.25, 0.817], ["O", "8d", 0.1425, 0.5745, 0.0693]], "relaxed_in": "r²SCAN", "starting_structure": "a calculated one from the Materials Project"}, "values": {"is_altermagnet": true, "largest_spin_moment_within_a_sphere_μB": 6.85, "wave_type": "d", "mean_splitting_in_the_top_1_eV_of_filled_states_eV": 0.007, "mean_splitting_in_the_bottom_1_eV_of_empty_states_eV": 0.004, "largest_splitting_in_those_filled_states_eV": 0.056, "is_clearly_below_other_sorts_of_order": false, "best_other_order_less_best_altermagnet_meV_per_magnetic_atom": 0.0}, "ground_state": {"method": "r²SCAN", "program": "dft", "energy_above_hull_meV_per_atom": 0, "magnetic_order": "antiferromagnetic", "kind_of_order_is_decided_in_this_method": false}, "notes_on_the_results": {"notes": ["In the calculated order, spins are parallel out to 3.92 Å, and opposed in all of the Gd–Gd pairs at 5.25 Å and in all at 6.05 Å. The real crystal's pattern can be another.", "It is an altermagnet, of d-wave type. No translation or inversion takes one spin's atoms to the other's, but a twofold screw rotation does. So the two spins' bands are split, with a sign that changes across two surfaces through Γ. Of the orders that were searched, the best that isn't an altermagnet lies within 0.5 meV per Gd of it, which is too close to rank. That compares the best order of each sort on the structure and k-points of the search's rougher runs, and so leaves out what each gains by relaxing. An order that alternates from cell to cell is no altermagnet. For each of the 7 distinct ways to double the cell, the one that is most like this order was also run, with no atom moved from this order's own relaxed structure. The lowest of those, which alternates across the (010) planes, lies within 0.5 meV per Gd of it, which is too close to rank. The energy that is given for the best other order counts the lowest of the doubled cells too.", "The splittings leave out spin–orbit coupling, and are between each band and the same band of the other spin at its k-point. The largest splitting found in the top 1 eV of the filled states is 0.056 eV, between −0.96 and −0.90 eV from the valence top, at a point near k = (0.33, 0, 0.25). Bands are paired in order of energy, which understates a splitting where they cross. Here k is in the reciprocal axes of the conventional cell.", "The remaining notes are on the crystal's structure and ground state.", "The magnetic order is undecided, since the lowest states are too close to rank with confidence."]}, "run_times": {"this_property": ["r²SCAN single point, 8 runs (spin-polarised): from 21 s (24 atoms, 64 k-points) to 49 s (48 atoms, 32 k-points) on 16 vCPUs (AMD EPYC), summing to 4.7 min."]}}